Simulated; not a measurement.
{"series": "Adatoms at an A step (with a square microfacet) of Mg(0001)", "what_changes": "the adatom", "about": "These values are gathered from the members' own records, and the series may have further members that aren't given here. A pair of members is compared in the methods that have both. The methods disagree on it if two put it in opposite orders, each by more than any stated margin, and it's otherwise too close to tell if one is within that margin. Signs are counted likewise. A percentage is null where the mean size is within the margin. Agreement between methods doesn't show that they're right.", "quantities": [{"quantity": "barrier for hopping along the step's foot, in eV", "methods_and_checks": ["Plane-wave PAW in the DFT code. Sites and paths were searched on a learned potential that was corrected to each member's first method, and were converged in every semilocal one, while any hybrid's values are single points. The steps lie only four to six rows apart, and wider terraces weren't tried. That, the slab's thinness and its k-mesh can each move a small value by a large part of itself. A barrier for hopping is the highest saddle on the lowest route that was found from the adatom's lowest site to a copy of it, less that site's energy. Against 5 measured barriers along steps, r²SCAN+rVV10's median error is 35% (0.27 eV), and against 10 measured Ehrlich–Schwoebel barriers it is 0.15 eV (120% of their mean size), with 0.68 eV the worst. PBEsol's are 39% and 136%, and RPBE's 30% and 98%. Always guessing the median measured value would err by 18% and 0.05 eV (44%), so both miss our marks. It was noticed afterwards that one measured descent probably counts from a trap at the step's brink. Counted so, r²SCAN+rVV10's median error falls to 0.10 eV (85%), which still misses. Real steps have kinks, at which descent can be easier."], "members": [{"member": "Mg", "note": "Its own record lists a doubt.", "r²SCAN+rVV10": 0.248, "PBEsol": 0.221, "RPBE": 0.22}, {"member": "Al", "note": "Its own record lists a doubt, and the adatom is only metastable on the surface.", "r²SCAN+rVV10": 0.533, "PBEsol": 0.468, "RPBE": 0.462}, {"member": "Ti", "note": "Its own record lists a doubt, and the adatom is only metastable on the surface.", "r²SCAN+rVV10": 0.305, "PBEsol": 0.31, "RPBE": 0.31}, {"member": "Cr", "note": "Its own record lists a doubt, and the adatom is only metastable on the surface.", "r²SCAN+rVV10": 0.321, "PBEsol": 0.34, "RPBE": 0.308}, {"member": "Mn", "note": "Its own record lists a doubt, and the adatom is only metastable on the surface.", "r²SCAN+rVV10": 0.35, "PBEsol": 0.365, "RPBE": 0.326}, {"member": "Fe", "note": "Its own record lists a doubt, and the adatom is only metastable on the surface.", "r²SCAN+rVV10": 0.426, "PBEsol": 0.516, "RPBE": 0.406}, {"member": "Co", "note": "Its own record lists a doubt, and the adatom is only metastable on the surface.", "r²SCAN+rVV10": 0.561, "PBEsol": 0.718, "RPBE": 0.544}, {"member": "Cu", "note": "Its own record lists a doubt, and the adatom is only metastable on the surface.", "r²SCAN+rVV10": 0.562, "PBEsol": 0.533, "RPBE": 0.451}, {"member": "Zn", "r²SCAN+rVV10": 0.425, "PBEsol": 0.38, "RPBE": 0.293}, {"member": "Zr", "note": "Its own record lists a doubt, and the adatom is only metastable on the surface.", "r²SCAN+rVV10": 0.258, "RPBE": 0.262}, {"member": "Nb", "note": "Its own record lists a doubt, and the adatom is only metastable on the surface.", "r²SCAN+rVV10": 0.365, "PBEsol": 0.354, "RPBE": 0.354}, {"member": "Mo", "note": "Its own record lists a doubt, and the adatom is only metastable on the surface.", "r²SCAN+rVV10": 0.364, "PBEsol": 0.409, "RPBE": 0.365}, {"member": "Pd", "note": "Its own record lists a doubt, and the adatom is only metastable on the surface.", "r²SCAN+rVV10": 0.695, "PBEsol": 0.686, "RPBE": 0.586}, {"member": "Ag", "r²SCAN+rVV10": 0.435, "PBEsol": 0.425, "RPBE": 0.337}, {"member": "In", "r²SCAN+rVV10": 0.382, "PBEsol": 0.341, "RPBE": 0.279}, {"member": "Sn", "r²SCAN+rVV10": 0.588, "PBEsol": 0.51, "RPBE": 0.479}, {"member": "Sb", "r²SCAN+rVV10": 0.638, "PBEsol": 0.548, "RPBE": 0.525}, {"member": "Hf", "note": "Its own record lists a doubt, and the adatom is only metastable on the surface.", "PBEsol": 0.15}, {"member": "W", "note": "Its own record lists a doubt, and the adatom is only metastable on the surface.", "r²SCAN+rVV10": 0.465, "PBEsol": 0.461, "RPBE": 0.444}, {"member": "Au", "note": "Its own record lists a doubt, and the adatom is only metastable on the surface.", "r²SCAN+rVV10": 0.582, "PBEsol": 0.553, "RPBE": 0.45}, {"member": "Bi", "r²SCAN+rVV10": 0.573, "PBEsol": 0.493, "RPBE": 0.472}], "agreement": {"margin": 0.02, "all methods": {"on_each_member's_sign": {"agree": 20, "disagree": 0}, "on_each_pair's_order": {"agree": 138, "disagree": 18, "too_close_to_tell": 34}}, "PBEsol against r²SCAN+rVV10": {"on_each_member's_sign": {"agree": 19, "disagree": 0}, "on_each_pair's_order": {"agree": 136, "disagree": 10, "too_close_to_tell": 25}, "mean_difference": -0.00984, "mean_absolute_difference_as_percent_of_the_mean_size": 9.6, "mean_absolute_difference_in_changes_between_members_as_percent_of_their_mean_size": 44.3}, "RPBE against r²SCAN+rVV10": {"on_each_member's_sign": {"agree": 20, "disagree": 0}, "on_each_pair's_order": {"agree": 148, "disagree": 9, "too_close_to_tell": 33}, "mean_difference": -0.0601, "mean_absolute_difference_as_percent_of_the_mean_size": 13.5, "mean_absolute_difference_in_changes_between_members_as_percent_of_their_mean_size": 38.0}}}, {"quantity": "Ehrlich–Schwoebel barrier, by a hop, in eV", "methods_and_checks": ["Plane-wave PAW in the DFT code. Sites and paths were searched on a learned potential that was corrected to each member's first method, and were converged in every semilocal one, while any hybrid's values are single points. The steps lie only four to six rows apart, and wider terraces weren't tried. That, the slab's thinness and its k-mesh can each move a small value by a large part of itself. An Ehrlich–Schwoebel barrier is the descent's saddle less that of the terrace's hop. Against 5 measured barriers along steps, r²SCAN+rVV10's median error is 35% (0.27 eV), and against 10 measured Ehrlich–Schwoebel barriers it is 0.15 eV (120% of their mean size), with 0.68 eV the worst. PBEsol's are 39% and 136%, and RPBE's 30% and 98%. Always guessing the median measured value would err by 18% and 0.05 eV (44%), so both miss our marks. It was noticed afterwards that one measured descent probably counts from a trap at the step's brink. Counted so, r²SCAN+rVV10's median error falls to 0.10 eV (85%), which still misses. Real steps have kinks, at which descent can be easier."], "members": [{"member": "Mg", "note": "Its own record lists a doubt.", "r²SCAN+rVV10": 0.139, "PBEsol": 0.083, "RPBE": 0.019}, {"member": "Al", "note": "Its own record lists a doubt, and the adatom is only metastable on the surface.", "r²SCAN+rVV10": 0.353, "PBEsol": 0.354, "RPBE": 0.254}, {"member": "Ti", "note": "Its own record lists a doubt, and the adatom is only metastable on the surface.", "r²SCAN+rVV10": 0.368, "PBEsol": 0.575, "RPBE": 0.363}, {"member": "Cr", "note": "Its own record lists a doubt, and the adatom is only metastable on the surface.", "r²SCAN+rVV10": 0.309, "PBEsol": 0.319, "RPBE": 0.191}, {"member": "Mn", "note": "Its own record lists a doubt, and the adatom is only metastable on the surface.", "r²SCAN+rVV10": 0.236, "PBEsol": 0.26, "RPBE": 0.118}, {"member": "Fe", "note": "Its own record lists a doubt, and the adatom is only metastable on the surface.", "r²SCAN+rVV10": 0.325, "PBEsol": 0.414, "RPBE": 0.231}, {"member": "Co", "note": "Its own record lists a doubt, and the adatom is only metastable on the surface.", "r²SCAN+rVV10": 0.304, "RPBE": 0.236}, {"member": "Cu", "note": "Its own record lists a doubt, and the adatom is only metastable on the surface.", "r²SCAN+rVV10": 0.257, "PBEsol": 0.258, "RPBE": 0.098}, {"member": "Zn", "r²SCAN+rVV10": 0.036, "PBEsol": 0.046, "RPBE": -0.007}, {"member": "Zr", "note": "Its own record lists a doubt, and the adatom is only metastable on the surface.", "r²SCAN+rVV10": 0.718, "PBEsol": 0.782, "RPBE": 0.68}, {"member": "Nb", "note": "Its own record lists a doubt, and the adatom is only metastable on the surface.", "r²SCAN+rVV10": 0.589, "PBEsol": 0.691, "RPBE": 0.534}, {"member": "Pd", "note": "Its own record lists a doubt, and the adatom is only metastable on the surface.", "r²SCAN+rVV10": 0.686, "PBEsol": 0.684, "RPBE": 0.512}, {"member": "Ag", "r²SCAN+rVV10": 0.16, "PBEsol": 0.177, "RPBE": -0.003}, {"member": "In", "r²SCAN+rVV10": 0.325, "PBEsol": 0.312, "RPBE": 0.198}, {"member": "Sn", "r²SCAN+rVV10": 0.486, "PBEsol": 0.489, "RPBE": 0.385}, {"member": "Sb", "r²SCAN+rVV10": 0.475, "PBEsol": 0.49, "RPBE": 0.387}, {"member": "Hf", "note": "Its own record lists a doubt, and the adatom is only metastable on the surface.", "r²SCAN+rVV10": 0.66, "RPBE": 0.567}, {"member": "Au", "note": "Its own record lists a doubt, and the adatom is only metastable on the surface.", "r²SCAN+rVV10": 0.195, "PBEsol": 0.236, "RPBE": 0.02}, {"member": "Bi", "r²SCAN+rVV10": 0.434, "PBEsol": 0.469, "RPBE": 0.357}], "agreement": {"margin": 0.02, "all methods": {"on_each_member's_sign": {"agree": 15, "disagree": 0, "too_close_to_tell": 4}, "on_each_pair's_order": {"agree": 151, "disagree": 8, "too_close_to_tell": 12}}, "RPBE against r²SCAN+rVV10": {"on_each_member's_sign": {"agree": 15, "disagree": 0, "too_close_to_tell": 4}, "on_each_pair's_order": {"agree": 155, "disagree": 4, "too_close_to_tell": 12}, "mean_difference": -0.101, "mean_absolute_difference_as_percent_of_the_mean_size": 27.1, "mean_absolute_difference_in_changes_between_members_as_percent_of_their_mean_size": 24.7}, "PBEsol against r²SCAN+rVV10": {"on_each_member's_sign": {"agree": 17, "disagree": 0}, "on_each_pair's_order": {"agree": 124, "disagree": 4, "too_close_to_tell": 8}, "mean_difference": 0.0322, "mean_absolute_difference_as_percent_of_the_mean_size": 11.3, "mean_absolute_difference_in_changes_between_members_as_percent_of_their_mean_size": 27.2}}}, {"quantity": "Ehrlich–Schwoebel barrier, by exchange, in eV", "methods_and_checks": ["Plane-wave PAW in the DFT code. Sites and paths were searched on a learned potential that was corrected to each member's first method, and were converged in every semilocal one, while any hybrid's values are single points. The steps lie only four to six rows apart, and wider terraces weren't tried. That, the slab's thinness and its k-mesh can each move a small value by a large part of itself. An Ehrlich–Schwoebel barrier is the descent's saddle less that of the terrace's hop. Against 5 measured barriers along steps, r²SCAN+rVV10's median error is 35% (0.27 eV), and against 10 measured Ehrlich–Schwoebel barriers it is 0.15 eV (120% of their mean size), with 0.68 eV the worst. PBEsol's are 39% and 136%, and RPBE's 30% and 98%. Always guessing the median measured value would err by 18% and 0.05 eV (44%), so both miss our marks. It was noticed afterwards that one measured descent probably counts from a trap at the step's brink. Counted so, r²SCAN+rVV10's median error falls to 0.10 eV (85%), which still misses. Real steps have kinks, at which descent can be easier."], "members": [{"member": "Mg", "note": "Its own record lists a doubt.", "r²SCAN+rVV10": -0.014, "PBEsol": -0.062, "RPBE": -0.046}, {"member": "Al", "note": "Its own record lists a doubt, and the adatom is only metastable on the surface.", "r²SCAN+rVV10": 0.042, "PBEsol": 0.046, "RPBE": 0.022}, {"member": "Ti", "note": "Its own record lists a doubt, and the adatom is only metastable on the surface.", "r²SCAN+rVV10": -0.159, "PBEsol": 0.028, "RPBE": -0.175}, {"member": "Cr", "note": "Its own record lists a doubt, and the adatom is only metastable on the surface.", "r²SCAN+rVV10": 0.024, "PBEsol": -0.047, "RPBE": -0.02}, {"member": "Mn", "note": "Its own record lists a doubt, and the adatom is only metastable on the surface.", "r²SCAN+rVV10": -0.051, "PBEsol": 0.009, "RPBE": -0.084}, {"member": "Fe", "note": "Its own record lists a doubt, and the adatom is only metastable on the surface.", "r²SCAN+rVV10": -0.08, "RPBE": -0.088}, {"member": "Co", "note": "Its own record lists a doubt, and the adatom is only metastable on the surface.", "r²SCAN+rVV10": -0.175, "RPBE": -0.165}, {"member": "Cu", "note": "Its own record lists a doubt, and the adatom is only metastable on the surface.", "r²SCAN+rVV10": -0.094, "PBEsol": -0.004, "RPBE": -0.097}, {"member": "Zn", "r²SCAN+rVV10": 0.005, "PBEsol": 0.006, "RPBE": 0.003}, {"member": "Zr", "note": "Its own record lists a doubt, and the adatom is only metastable on the surface.", "r²SCAN+rVV10": -0.081, "PBEsol": -0.122, "RPBE": -0.105}, {"member": "Nb", "note": "Its own record lists a doubt, and the adatom is only metastable on the surface.", "r²SCAN+rVV10": -0.136, "PBEsol": -0.152, "RPBE": -0.15}, {"member": "Pd", "note": "Its own record lists a doubt, and the adatom is only metastable on the surface.", "r²SCAN+rVV10": -0.195, "PBEsol": -0.269, "RPBE": -0.159}, {"member": "Ag", "r²SCAN+rVV10": -0.081, "PBEsol": -0.124, "RPBE": -0.037}, {"member": "In", "r²SCAN+rVV10": -0.002, "PBEsol": -0.036, "RPBE": 0.036}, {"member": "Sn", "r²SCAN+rVV10": -0.213, "PBEsol": -0.211, "RPBE": -0.161}, {"member": "Sb", "r²SCAN+rVV10": -0.208, "PBEsol": -0.204, "RPBE": -0.119}, {"member": "Hf", "note": "Its own record lists a doubt, and the adatom is only metastable on the surface.", "r²SCAN+rVV10": -0.068, "RPBE": -0.085}, {"member": "Au", "note": "Its own record lists a doubt, and the adatom is only metastable on the surface.", "r²SCAN+rVV10": -0.119, "PBEsol": -0.105, "RPBE": -0.122}, {"member": "Bi", "r²SCAN+rVV10": -0.098, "PBEsol": -0.119, "RPBE": -0.04}], "agreement": {"margin": 0.02, "all methods": {"on_each_member's_sign": {"agree": 12, "disagree": 3, "too_close_to_tell": 4}, "on_each_pair's_order": {"agree": 98, "disagree": 26, "too_close_to_tell": 47}}, "RPBE against r²SCAN+rVV10": {"on_each_member's_sign": {"agree": 15, "disagree": 0, "too_close_to_tell": 4}, "on_each_pair's_order": {"agree": 121, "disagree": 7, "too_close_to_tell": 43}, "mean_difference": 0.00584, "mean_absolute_difference_as_percent_of_the_mean_size": 29.4, "mean_absolute_difference_in_changes_between_members_as_percent_of_their_mean_size": 44.9}, "PBEsol against r²SCAN+rVV10": {"on_each_member's_sign": {"agree": 9, "disagree": 2, "too_close_to_tell": 5}, "on_each_pair's_order": {"agree": 79, "disagree": 16, "too_close_to_tell": 25}, "mean_difference": 0.000875, "mean_absolute_difference_as_percent_of_the_mean_size": 46.6, "mean_absolute_difference_in_changes_between_members_as_percent_of_their_mean_size": 70.9}}}, {"quantity": "energy at the step's foot, from the terrace, in eV", "methods_and_checks": ["Plane-wave PAW in the DFT code. Sites and paths were searched on a learned potential that was corrected to each member's first method, and were converged in every semilocal one, while any hybrid's values are single points. The steps lie only four to six rows apart, and wider terraces weren't tried. That, the slab's thinness and its k-mesh can each move a small value by a large part of itself. It is negative where the step's foot binds the adatom more strongly than the terrace does. It wasn't checked against measurements."], "members": [{"member": "Mg", "note": "Its own record lists a doubt.", "r²SCAN+rVV10": -0.779, "PBEsol": -0.744, "RPBE": -0.684}, {"member": "Al", "note": "Its own record lists a doubt, and the adatom is only metastable on the surface.", "r²SCAN+rVV10": -1.095, "PBEsol": -1.016, "RPBE": -0.93}, {"member": "Ti", "note": "Its own record lists a doubt, and the adatom is only metastable on the surface.", "r²SCAN+rVV10": -0.843, "PBEsol": -0.919, "RPBE": -0.811}, {"member": "Cr", "note": "Its own record lists a doubt, and the adatom is only metastable on the surface.", "r²SCAN+rVV10": -0.736, "PBEsol": -0.779, "RPBE": -0.68}, {"member": "Mn", "note": "Its own record lists a doubt, and the adatom is only metastable on the surface.", "r²SCAN+rVV10": -0.857, "PBEsol": -0.892, "RPBE": -0.777}, {"member": "Fe", "note": "Its own record lists a doubt, and the adatom is only metastable on the surface.", "r²SCAN+rVV10": -0.823, "PBEsol": -0.94, "RPBE": -0.752}, {"member": "Co", "note": "Its own record lists a doubt, and the adatom is only metastable on the surface.", "r²SCAN+rVV10": -0.887, "PBEsol": -1.068, "RPBE": -0.824}, {"member": "Ni", "note": "Its own record lists a doubt, and the adatom is only metastable on the surface.", "r²SCAN+rVV10": -1.016, "PBEsol": -1.019, "RPBE": -0.844}, {"member": "Cu", "note": "Its own record lists a doubt, and the adatom is only metastable on the surface.", "r²SCAN+rVV10": -0.847, "PBEsol": -0.839, "RPBE": -0.691}, {"member": "Zn", "r²SCAN+rVV10": -0.884, "PBEsol": -0.812, "RPBE": -0.613}, {"member": "Zr", "note": "Its own record lists a doubt, and the adatom is only metastable on the surface.", "r²SCAN+rVV10": -0.891, "PBEsol": -0.914, "RPBE": -0.848}, {"member": "Nb", "note": "Its own record lists a doubt, and the adatom is only metastable on the surface.", "r²SCAN+rVV10": -0.951, "PBEsol": -1.025, "RPBE": -0.882}, {"member": "Ru", "note": "Its own record lists a doubt, and the adatom is only metastable on the surface.", "r²SCAN+rVV10": -1.25, "PBEsol": -1.486, "RPBE": -1.24}, {"member": "Rh", "note": "Its own record lists a doubt, and the adatom is only metastable on the surface.", "r²SCAN+rVV10": -1.276, "PBEsol": -1.282, "RPBE": -1.058}, {"member": "Pd", "note": "Its own record lists a doubt, and the adatom is only metastable on the surface.", "r²SCAN+rVV10": -0.93, "PBEsol": -0.953, "RPBE": -0.758}, {"member": "Ag", "r²SCAN+rVV10": -0.765, "PBEsol": -0.776, "RPBE": -0.586}, {"member": "In", "r²SCAN+rVV10": -0.861, "PBEsol": -0.812, "RPBE": -0.627}, {"member": "Sn", "r²SCAN+rVV10": -1.019, "PBEsol": -0.938, "RPBE": -0.813}, {"member": "Sb", "r²SCAN+rVV10": -0.886, "PBEsol": -0.806, "RPBE": -0.695}, {"member": "Hf", "note": "Its own record lists a doubt, and the adatom is only metastable on the surface.", "r²SCAN+rVV10": -1.017}, {"member": "Ta", "note": "Its own record lists a doubt, and the adatom is only metastable on the surface.", "r²SCAN+rVV10": -1.166}, {"member": "Ir", "note": "Its own record lists a doubt, and the adatom is only metastable on the surface.", "r²SCAN+rVV10": -1.57, "PBEsol": -1.551, "RPBE": -1.303}, {"member": "Pt", "note": "Its own record lists a doubt, and the adatom is only metastable on the surface.", "r²SCAN+rVV10": -1.199, "PBEsol": -1.195, "RPBE": -0.958}, {"member": "Au", "note": "Its own record lists a doubt, and the adatom is only metastable on the surface.", "r²SCAN+rVV10": -0.93, "PBEsol": -0.924, "RPBE": -0.688}, {"member": "Bi", "r²SCAN+rVV10": -0.823, "PBEsol": -0.758, "RPBE": -0.653}], "agreement": {"margin": 0.02, "all methods": {"on_each_member's_sign": {"agree": 23, "disagree": 0}, "on_each_pair's_order": {"agree": 175, "disagree": 41, "too_close_to_tell": 37}}, "PBEsol against r²SCAN+rVV10": {"on_each_member's_sign": {"agree": 23, "disagree": 0}, "on_each_pair's_order": {"agree": 196, "disagree": 22, "too_close_to_tell": 35}, "mean_difference": -0.0143, "mean_absolute_difference_as_percent_of_the_mean_size": 6.0, "mean_absolute_difference_in_changes_between_members_as_percent_of_their_mean_size": 43.1}, "RPBE against r²SCAN+rVV10": {"on_each_member's_sign": {"agree": 23, "disagree": 0}, "on_each_pair's_order": {"agree": 187, "disagree": 30, "too_close_to_tell": 36}, "mean_difference": 0.148, "mean_absolute_difference_as_percent_of_the_mean_size": 15.4, "mean_absolute_difference_in_changes_between_members_as_percent_of_their_mean_size": 46.1}}}, {"quantity": "adsorption energy at the step's foot, in eV", "methods_and_checks": ["Plane-wave PAW in the DFT code. Sites and paths were searched on a learned potential that was corrected to each member's first method, and were converged in every semilocal one, while any hybrid's values are single points. The steps lie only four to six rows apart, and wider terraces weren't tried. That, the slab's thinness and its k-mesh can each move a small value by a large part of itself. An adsorption energy is from the clean slab and the free atom, and is negative where the atom binds. Against 26 measured adsorption energies of metal atoms, nearly all on metals, r²SCAN+rVV10's median error is 26% (0.53 eV; always guessing the measured median gives 15%), and it binds too strongly in 21. That misses our mark of 10%."], "members": [{"member": "Mg", "note": "Its own record lists a doubt.", "r²SCAN+rVV10": -1.597, "PBEsol": -1.529, "RPBE": -1.162}, {"member": "Al", "note": "Its own record lists a doubt, and the adatom is only metastable on the surface.", "r²SCAN+rVV10": -3.32, "PBEsol": -3.373, "RPBE": -2.837}, {"member": "Ti", "note": "Its own record lists a doubt, and the adatom is only metastable on the surface.", "r²SCAN+rVV10": -2.908, "PBEsol": -3.393, "RPBE": -2.769}, {"member": "Cr", "note": "Its own record lists a doubt, and the adatom is only metastable on the surface.", "r²SCAN+rVV10": -2.288, "PBEsol": -2.452, "RPBE": -1.989}, {"member": "Mn", "note": "Its own record lists a doubt, and the adatom is only metastable on the surface.", "r²SCAN+rVV10": -2.326, "PBEsol": -2.588, "RPBE": -1.965}, {"member": "Fe", "note": "Its own record lists a doubt, and the adatom is only metastable on the surface.", "r²SCAN+rVV10": -2.95, "PBEsol": -3.373, "RPBE": -2.552}, {"member": "Co", "note": "Its own record lists a doubt, and the adatom is only metastable on the surface.", "r²SCAN+rVV10": -3.352, "PBEsol": -3.968, "RPBE": -2.903}, {"member": "Ni", "note": "Its own record lists a doubt, and the adatom is only metastable on the surface.", "r²SCAN+rVV10": -3.858, "PBEsol": -4.678, "RPBE": -3.624}, {"member": "Cu", "note": "Its own record lists a doubt, and the adatom is only metastable on the surface.", "r²SCAN+rVV10": -3.52, "PBEsol": -3.558, "RPBE": -2.812}, {"member": "Zn", "r²SCAN+rVV10": -1.481, "PBEsol": -1.425, "RPBE": -0.814}, {"member": "Zr", "note": "Its own record lists a doubt, and the adatom is only metastable on the surface.", "r²SCAN+rVV10": -3.542, "PBEsol": -4.152, "RPBE": -3.354}, {"member": "Nb", "note": "Its own record lists a doubt, and the adatom is only metastable on the surface.", "r²SCAN+rVV10": -3.533, "PBEsol": -3.962, "RPBE": -3.245}, {"member": "Mo", "note": "Its own record lists a doubt, and the adatom is only metastable on the surface.", "r²SCAN+rVV10": -2.604, "PBEsol": -3.042, "RPBE": -2.318}, {"member": "Ru", "note": "Its own record lists a doubt, and the adatom is only metastable on the surface.", "r²SCAN+rVV10": -4.512, "PBEsol": -5.629, "RPBE": -4.295}, {"member": "Rh", "note": "Its own record lists a doubt, and the adatom is only metastable on the surface.", "r²SCAN+rVV10": -5.444, "PBEsol": -6.345, "RPBE": -5.035}, {"member": "Pd", "note": "Its own record lists a doubt, and the adatom is only metastable on the surface.", "r²SCAN+rVV10": -4.959, "PBEsol": -5.044, "RPBE": -3.989}, {"member": "Ag", "r²SCAN+rVV10": -3.062, "PBEsol": -3.131, "RPBE": -2.314}, {"member": "In", "r²SCAN+rVV10": -2.932, "PBEsol": -2.972, "RPBE": -2.278}, {"member": "Sn", "r²SCAN+rVV10": -4.058, "PBEsol": -4.142, "RPBE": -3.38}, {"member": "Sb", "r²SCAN+rVV10": -4.069, "PBEsol": -4.218, "RPBE": -3.432}, {"member": "Hf", "note": "Its own record lists a doubt, and the adatom is only metastable on the surface.", "r²SCAN+rVV10": -3.549, "PBEsol": -3.979}, {"member": "Ta", "note": "Its own record lists a doubt, and the adatom is only metastable on the surface.", "r²SCAN+rVV10": -3.938, "PBEsol": -4.398}, {"member": "W", "note": "Its own record lists a doubt, and the adatom is only metastable on the surface.", "r²SCAN+rVV10": -3.471, "PBEsol": -3.925, "RPBE": -3.116}, {"member": "Ir", "note": "Its own record lists a doubt, and the adatom is only metastable on the surface.", "r²SCAN+rVV10": -6.761, "PBEsol": -7.57, "RPBE": -6.141}, {"member": "Pt", "note": "Its own record lists a doubt, and the adatom is only metastable on the surface.", "r²SCAN+rVV10": -6.969, "PBEsol": -7.258, "RPBE": -6.021}, {"member": "Au", "note": "Its own record lists a doubt, and the adatom is only metastable on the surface.", "r²SCAN+rVV10": -4.549, "PBEsol": -4.553, "RPBE": -3.569}, {"member": "Bi", "r²SCAN+rVV10": -3.656, "PBEsol": -3.911, "RPBE": -3.131}], "agreement": {"margin": 0.02, "all methods": {"on_each_member's_sign": {"agree": 27, "disagree": 0}, "on_each_pair's_order": {"agree": 315, "disagree": 23, "too_close_to_tell": 13}}, "PBEsol against r²SCAN+rVV10": {"on_each_member's_sign": {"agree": 27, "disagree": 0}, "on_each_pair's_order": {"agree": 318, "disagree": 20, "too_close_to_tell": 13}, "mean_difference": -0.347, "mean_absolute_difference_as_percent_of_the_mean_size": 9.7, "mean_absolute_difference_in_changes_between_members_as_percent_of_their_mean_size": 25.4}, "RPBE against r²SCAN+rVV10": {"on_each_member's_sign": {"agree": 25, "disagree": 0}, "on_each_pair's_order": {"agree": 277, "disagree": 17, "too_close_to_tell": 6}, "mean_difference": 0.507, "mean_absolute_difference_as_percent_of_the_mean_size": 13.8, "mean_absolute_difference_in_changes_between_members_as_percent_of_their_mean_size": 19.2}}}]}